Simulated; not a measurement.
{"formula": "La2PdAs2", "space_group": "P6_3/mmc", "property": "surface energy and work function", "of": {"face": "(1 0 -1 0)", "termination": "As (out of La2As), with 2 La (out of La2As) at 1.27 Å and Pd2As2 at 2.53 Å beneath it as cut"}, "method": {"name": "r²SCAN+rVV10 on a slab", "program": "dft", "known_error": "In our r²SCAN tests, work functions were 0.2 eV too low on average and up to 0.7 (37 faces of 16 crystals), and five elements' mean surface energies within 21% of measurement; compounds' are untested."}, "notes": ["The surface stress is rough: in our test on one face of a metal, it went from 0.8 to 1.9 N/m with the mesh and the thickness.", "The cut isn't flat, but goes round some atoms.", "The cut breaks 12.1 La–As (3.10 to 3.22 Å), 6.1 La–Pd (3.22 Å) and 6.1 Pd–As (2.53 Å) bonds per nm², for the two new faces together.", "The slab is bare and stoichiometric. A learned potential (PET-OMat) chose its cut and starting positions, from which r²SCAN+rVV10 relaxed it. A reconstruction may have been missed, and no other thickness was tried."], "caution": "Some of these results are doubtful; see the notes after them.", "values": {"surface_energy_J_per_m2": 1.3, "work_function_eV": 3.57, "tensile_surface_stress_averaged_over_directions_N_per_m": 0.9, "outer_atoms_move_out_from_slab_middle_A": {"As": -0.18}}, "structure": {"cell": {"a": 4.387, "c": 15.065}, "sites": [["La", "4f", "1/3", "2/3", 0.6182], ["Pd", "2b", 0, 0, 0.25], ["As", "2a", 0, 0, 0], ["As", "2c", "1/3", "2/3", 0.25]], "relaxed_in": "r²SCAN+rVV10", "starting_structure": "a calculated one, made by putting other elements into a structure from the Materials Project or the Crystallography Open Database and relaxing it with the learned potential PET-OMat", "slab": {"atoms": 30, "thickness_A": 11.4, "surface_cell": {"a": 4.39, "b": 15.06, "gamma": 90.0}}}, "ground_state": {"method": "r²SCAN+rVV10", "program": "dft", "energy_above_hull_meV_per_atom": 3, "magnetic_order": "none"}, "notes_on_the_results": {"notes": ["Those differ slightly, which adds to the error of any difference between the runs, and can by itself fail a check."]}, "run_times": {"this_property": ["The learned potential PET-OMat, first guess at the structure, which DFT may not use (10 atoms): 5 s on 4 vCPUs (AMD EPYC).", "The learned potential PET-OMat, screening and relaxations of candidate slabs, 4 runs (at most 112 atoms): from 22 s (1 face) to 4.6 min (15 faces) on 16 vCPUs (AMD EPYC), summing to 9.4 min.", "r²SCAN+rVV10 relaxation in a fixed cell, 3 runs (cell with vacuum): from 43 s (20 atoms, 45 k-points, 6 steps) to 74 s (30 atoms, 27 k-points, 5 steps) on 16 vCPUs, summing to 2.8 min.", "r²SCAN+rVV10 single point, 6 runs: from 43 s (10 atoms, 936 k-points) to 2.3 min (40 atoms, 52 k-points, cell with vacuum) on 16 vCPUs (Intel Xeon), summing to 7.6 min.", "r²SCAN+rVV10 relaxation in a fixed cell (20 atoms, 45 k-points, cell with vacuum, 8 steps): 14 min on 16 vCPUs (Intel Xeon).", "r²SCAN+rVV10 single point (20 atoms, 104 k-points, cell with vacuum): 4.0 min on 16 vCPUs (Intel Xeon).", "Together these used 10 vCPU-hours.", "These runs were for 4 cuts of its faces together."]}}